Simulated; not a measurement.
{"formula": "Ba2Cu2TeSF2", "space_group": "P4mm", "property": "relaxed structure and formation energy", "method": {"name": "r²SCAN", "program": "dft", "known_error": "On compounds other than oxides and halides in our tests, it missed measured formation enthalpies by 0.06 eV per atom and volumes by 1.6% on average. Its competing phases and elements may have used any of our builds. Put on one zero, their energies agreed within 0.13 meV per atom in nine of ten, but about one magnetic run in fifty ended in another state."}, "notes": ["A learned potential took the relaxation's first steps, and DFT finished it. No distortion of lower symmetry was looked for, except any that an order of spins or orbitals brings, so the crystal may be unstable against one.", "The values with spin–orbit coupling rest on a further run, with no atom moved. All the others leave it out.", "The hull is built from a list of measured and predicted phases of these elements, in the same method. Most of those were relaxed by a learned potential and then loosely by DFT, which in a few left the potential's cell as it was.", "In our tests the cohesive energies of 22 transition metals missed by 0.4 eV per atom on average, and a compound carries its elements' errors in proportion.", "A label such as Ba1 counts that element's sites, in the structure's order.", "Our list of phases has no other structure of this formula, so none was compared.", "r²SCAN puts Cu's and Ag's filled d levels too high, so such a compound's gap is typically 0.6 to 1.1 eV too narrow, and can close."], "values": {"formation_energy_eV_per_atom": -2.191, "energy_above_hull_meV_per_atom": 20, "cohesive_energy_eV_per_atom": 4.55, "band_gap_eV": 1.55, "gap_is_direct": true, "least_direct_gap_eV": 1.55, "density_g_per_cm3": 5.91, "volume_Å3_per_atom": 21.06, "magnetic_order": "none", "formation_energy_with_spin_orbit_eV_per_atom": -2.189, "band_gap_with_spin_orbit_eV": 1.45, "least_direct_gap_with_spin_orbit_eV": 1.45, "dimensions_of_bonding": 3, "is_polar": true, "nearest_neighbours_Å": {"Cu–S": 2.46, "Ba–F": 2.62, "Cu–Te": 2.65}, "neighbours": {"Ba1": "4 F at 2.64 Å and 4 S at 3.38 Å", "Ba2": "4 F at 2.62 Å and 4 Te at 3.53 Å [BaF₄Te₄ square antiprism]", "Cu": "2 S at 2.46 Å, 2 Te at 2.65 Å and 4 Cu at 3.00 Å [CuS₂Te₂ tetrahedron, angles 106 to 119°]", "Te": "4 Cu at 2.65 Å and 4 Ba at 3.53 Å", "S": "4 Cu at 2.46 Å and 4 Ba at 3.38 Å", "F": "4 Ba (2 at 2.62 and 2 at 2.64 Å)"}, "shortest_distances_of_other_pairs_Å": {"Ba–Cu": 3.51}, "lowest_mixture_of_other_formulas": [{"formula": "BaCuSF", "space_group": "P4/nmm", "share_of_atoms": 0.5, "formation_energy_eV_per_atom": -2.282, "structure_is_from": "the Materials Project"}, {"formula": "BaCuTeF", "space_group": "P4/nmm", "share_of_atoms": 0.5, "formation_energy_eV_per_atom": -2.14, "structure_is_from": "the Materials Project"}], "energy_above_that_mixture_meV_per_atom": 20}, "structure": {"cell": {"a": 4.242, "c": 9.36}, "sites": [["Ba", "1a", 0, 0, 0], ["Ba", "1b", 0.5, 0.5, 0.3331], ["Cu", "2c", 0.5, 0, 0.7016], ["Te", "1a", 0, 0, 0.5314], ["S", "1b", 0.5, 0.5, 0.8347], ["F", "2c", 0.5, 0, 0.1684]], "relaxed_in": "r²SCAN", "before_relaxation": {"source": "a calculated one from the Open Quantum Materials Database", "space_group": "P4mm", "cell": {"a": 4.233, "c": 9.285}, "sites": [["Ba", "1a", 0, 0, 0], ["Ba", "1b", 0.5, 0.5, 0.3396], ["Cu", "2c", 0.5, 0, 0.703], ["Te", "1a", 0, 0, 0.5306], ["S", "1b", 0.5, 0.5, 0.8382], ["F", "2c", 0.5, 0, 0.1709]]}}, "notes_on_the_results": {"notes": ["Through its 4 S and 4 F, Ba1 shares faces with 4 Ba, edges with 4 Ba and 4 Cu, and corners with 4 Ba and 8 Cu. Through its 4 Te and 4 F, Ba2 shares faces with 4 Ba, edges with 4 Ba and 4 Cu, and corners with 4 Ba and 8 Cu. Through its 2 Te and 2 S, Cu shares edges with 4 Ba and 4 Cu, and corners with 8 Ba and 4 Cu (Cu–Te/S–Cu 106 to 119°).", "The formation energy is relative to bcc Ba, fcc Cu, trigonal Te, orthorhombic S₈ and F₂ molecules.", "No moments survive from a start with parallel spins.", "The band gap is direct, at Γ."]}, "run_times": {"relaxation_and_ground_state": ["The learned potential PET-MAD, first guess at the structure, which DFT may not use (8 atoms): 12 s on 4 vCPUs (Intel Xeon).", "r²SCAN single point, 3 runs (8 atoms): from 7 s (75 k-points) to 15 s (256 k-points) on 4 vCPUs (AMD EPYC), summing to 36 s.", "r²SCAN relaxation (8 atoms, 64 k-points, 5 steps): 18 s on 4 vCPUs (AMD EPYC).", "r²SCAN single point with band energies, 2 runs (8 atoms, 64 k-points): 11 s (bands at 3 k-points) and 21 s (bands at 58 k-points) on 4 vCPUs (AMD EPYC).", "r²SCAN+SOC single point with band energies (8 atoms, 75 k-points, bands at 9 k-points): 24 s on 4 vCPUs (AMD EPYC).", "Together these used 8.1 vCPU-minutes."]}}